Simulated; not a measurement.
{"formula": "Rb4CoO4", "space_group": "P4_2/nmc", "property": "Bader charges", "method": {"name": "r²SCAN+U (U = 2.3 eV on Co), with Bader's analysis of the density", "program": "our DFT code", "known_error": "In our tests on over 100 crystals, our DFT code's and VASP's mean charges of an element differed by 0.01 e in the median, and by about 0.3 e at most, in perchlorates, where our DFT code's match a calculation with all the electrons."}, "notes": ["A Bader charge is not an oxidation state: in a salt it's usually smaller, and in an alloy it also counts how the atoms share the space.", "Our own script averages the atoms' charges, and gives any maximum of the density on a bond between two like atoms of a non-metal or metalloid to those atoms.", "The remaining notes are on the crystal's structure and ground state.", "In our tests on oxides, the gap in r²SCAN with a U missed measured ones by 0.5 eV on average, and was about as often too wide as too narrow.", "r²SCAN+U can choose the wrong magnetic order, or give one to a crystal that really has none."], "structure": {"origin_choice": 2, "cell": {"a": 7.728, "c": 6.09}, "sites": [["Rb", "8g", 0.25, 0.0324, 0.6176], ["Co", "2a", 0.75, 0.25, 0.75], ["O", "8g", 0.25, 0.558, 0.0782]], "relaxed_in": "r²SCAN+U (U = 2.3 eV on Co)", "starting_structure": "a calculated one from the Alexandria database"}, "values": {"mean_charges_e": {"Rb": 0.83, "Co": 1.65, "O": -1.24}, "mean_basin_volumes_Å3": {"Rb": 25.1, "Co": 8.5, "O": 18.2}}, "ground_state": {"method": "r²SCAN+U", "program": "our DFT code", "energy_above_hull_meV_per_atom": 23, "magnetic_order": "antiferromagnetic"}, "notes_on_the_results": {"notes": ["The remaining notes are on the crystal's structure and ground state.", "The crystal lies 23 meV per atom above another structure of this formula, one built by analogy with a form of Rb₄SiO₄, in space group P2_1/c."]}, "run_times": {"this_property": ["Our DFT code, r²SCAN+U single point with Bader charges (18 atoms, 108 k-points, spin-polarised): 27 s on 16 vCPUs (Intel Xeon)."]}}